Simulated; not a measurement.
{"formula": "La2Pd6As3", "space_group": "P-62m", "property": "plasma frequency and Fermi velocity", "method": {"name": "r²SCAN", "program": "The DFT code and BoltzTraP2 26.3.1", "known_error": "In our tests on 28 metals, its plasma frequencies missed the measured ones by 13% in the median and were mostly too high, most of all in the magnets Fe and FeSn, at 1.7 and 2.6 times the measured."}, "notes": ["BoltzTraP2 interpolated the bands from 576 irreducible k-points. The sums over the Fermi surface are at 300 K, without spin–orbit coupling. The plasma frequency is Drude's, unscreened. All electrons are taken to have one mean free path λ, which isn't calculated. Correlations that make electrons heavier are left out."], "structure": {"cell": {"a": 7.497, "c": 4.369}, "sites": [["La", "2c", "1/3", "2/3", 0], ["Pd", "3f", 0.2083, 0, 0], ["Pd", "3g", 0.699, 0, 0.5], ["As", "3g", 0.3656, 0, 0.5]], "relaxed_in": "r²SCAN", "starting_structure": "a calculated one from the Open Quantum Materials Database"}, "values": {"plasma_frequency_eV": 2.56, "rms_fermi_velocity_1e5_m_per_s": 3.78, "resistivity_times_mean_free_path_1e-16_ohm_m2": 30.0, "lowest_plasma_frequency_eV": 2.47, "highest_plasma_frequency_eV": 2.73, "resistivity_times_mean_free_path_along_best_axis_1e-16_ohm_m2": 24.6, "resistivity_times_mean_free_path_along_worst_axis_1e-16_ohm_m2": 33.8}, "ground_state": {"method": "r²SCAN", "program": "dft", "energy_above_hull_meV_per_atom": 10, "magnetic_order": "none"}, "notes_on_the_results": {"notes": ["The plasma frequency is 2.47 eV in the ab plane and 2.73 along c, with a root mean square of 2.56. On their own k-mesh, these sums have 0.34 states per eV and atom at the Fermi level.", "The resistivity times λ is 33.8 × 10⁻¹⁶ Ω m² in the ab plane and 24.6 along c, with a harmonic mean of 30.0."]}, "run_times": {"this_property": ["r²SCAN single point with band energies (11 atoms, 243 k-points, bands at 48 k-points): 38 s on 4 vCPUs (AMD EPYC).", "r²SCAN single point with band energies, 6 runs (11 atoms, 243 k-points): from 15 s (bands at 96 k-points) to 77 s (bands at 320 k-points) on 16 vCPUs, summing to 3.9 min.", "BoltzTraP2, band interpolation and Boltzmann transport, 4 runs (11 atoms): from 3 s (6 bands, 48 irreducible k-points) to 5 s (6 bands, 576 irreducible k-points) on 4 vCPUs (Intel Xeon), summing to 15 s.", "Together these used 66 vCPU-minutes."]}}